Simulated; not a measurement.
{"formula": "ZrO(SO4)", "space_group": "C2/c", "property": "Bader charges", "method": {"name": "r²SCAN, with Bader's analysis of the density", "program": "our DFT code", "known_error": "In our tests on over 100 crystals, our DFT code's and VASP's mean charges of an element differed by 0.01 e in the median, and by about 0.3 e at most, in perchlorates, where our DFT code's match a calculation with all the electrons."}, "notes": ["Sites are numbered by element in the order of the structure's list, and are given only where an element's atoms differ by 0.05 e or more.", "A Bader charge is not an oxidation state: in a salt it's usually smaller, and in an alloy it also counts how the atoms share the space.", "Our own script averages the atoms' charges, and gives any maximum of the density on a bond between two like atoms of a non-metal or metalloid to those atoms.", "The remaining notes are on the crystal's structure and ground state.", "The gap in r²SCAN is typically 20 to 30% too narrow, by our tests."], "caution": "The crystal's structure or ground state is in some doubt; see the notes after the results.", "structure": {"cell": {"a": 5.377, "b": 14.482, "c": 9.941, "beta": 91.56}, "sites": [["Zr", "4c", 0.25, 0.25, 0], ["Zr", "4e", 0, 0.0835, 0.25], ["S", "8f", 0.2475, 0.392, 0.4292], ["O", "8f", 0.0009, 0.3497, 0.0845], ["O", "8f", 0.0637, 0.1815, 0.5899], ["O", "8f", 0.2114, 0.1686, 0.1597], ["O", "8f", 0.2209, 0.0672, 0.4347], ["O", "8f", 0.2268, 0.0372, 0.6733]], "relaxed_in": "r²SCAN", "starting_structure": "a calculated one from the Open Quantum Materials Database"}, "values": {"mean_charges_e": {"Zr": 2.74, "S": 4.15, "O": -1.38}, "charges_of_unlike_sites_e": {"Zr1": 2.77, "Zr2": 2.71, "O1": -1.42, "O2": -1.41, "O3": -1.22, "O4": -1.42, "O5": -1.43}, "mean_basin_volumes_Å3": {"Zr": 10.5, "S": 3.4, "O": 16.6}}, "ground_state": {"method": "r²SCAN", "program": "our DFT code", "energy_above_hull_meV_per_atom": 15, "magnetic_order": "none"}, "notes_on_the_results": {"notes": ["The remaining notes are on the crystal's structure and ground state.", "Another structure of this formula, one built by analogy with a form of TiSO₅, in space group Pnma, lies 10 meV per atom below the crystal."]}, "run_times": {"this_property": ["Our DFT code, r²SCAN single point with Bader charges (28 atoms, 108 k-points): 14 s on 16 vCPUs (AMD EPYC)."]}}